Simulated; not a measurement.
{"formula": "Sr2Pt6SbAs", "space_group": "Pmmn", "property": "relaxed structure and formation energy", "method": {"name": "r²SCAN", "program": "our DFT code", "known_error": "On compounds other than oxides and halides in our tests, it missed measured formation enthalpies by 0.06 eV per atom and volumes by 1.6% on average. Its competing phases and elements may have used any of our builds. Put on one zero, their energies agreed within 0.13 meV per atom in nine of ten, but about one magnetic run in fifty ended in another state."}, "notes": ["A learned potential took the relaxation's first steps, and DFT finished it. No distortion of lower symmetry was looked for, except any that an order of spins or orbitals brings, so the crystal may be unstable against one.", "The values with spin–orbit coupling rest on a further run, with no atom moved. All the others leave it out. In our tests on six compounds, our DFT code and VASP differed by 0.01 eV per atom on average in the coupling's effect on the formation energy.", "The hull is built from a list of measured and predicted phases of these elements, in the same method. Most of those were relaxed by a learned potential and then loosely by DFT, which in a few left the potential's cell as it was.", "In our tests the cohesive energies of 22 transition metals missed by 0.4 eV per atom on average, and a compound carries its elements' errors in proportion.", "The states at the Fermi level are averaged over about 0.1 eV.", "A label such as Pt1 counts that element's sites, in the structure's order.", "Our list of phases has no other structure of this formula, so none was compared."], "values": {"formation_energy_eV_per_atom": -0.772, "energy_above_hull_meV_per_atom": 21, "cohesive_energy_eV_per_atom": 5.08, "band_gap_eV": 0.0, "states_at_fermi_level_per_eV_per_atom": 0.37, "unenhanced_sommerfeld_coefficient_mJ_per_K2_per_mol_of_atoms": 0.87, "density_g_per_cm3": 12.04, "volume_Å3_per_atom": 21.27, "magnetic_order": "none", "formation_energy_with_spin_orbit_eV_per_atom": -0.728, "band_gap_with_spin_orbit_eV": 0.0, "states_at_fermi_level_with_spin_orbit_per_eV_per_atom": 0.39, "dimensions_of_bonding": 3, "is_polar": false, "nearest_neighbours_Å": {"Pt–As": 2.44, "Pt–Sb": 2.58, "Sr–Pt": 3.17}, "neighbours": {"Sr": "11 Pt at 3.17 to 3.54 Å, 2 Sb at 3.55 Å and 2 As at 3.55 Å", "Pt1": "1 As at 2.48 Å, 1 Sb at 2.63 Å, 4 Pt (2 at 2.72 and 2 at 2.75 Å) and 3 Sr (2 at 3.19 and 1 at 3.34 Å)", "Pt2": "1 As at 2.66 Å, 6 Pt at 2.72 to 2.83 Å, 1 Sb at 2.75 Å and 4 Sr (2 at 3.51 and 2 at 3.54 Å)", "Pt3": "1 As at 2.44 Å, 1 Sb at 2.58 Å, 2 Pt at 2.75 and 2.89 Å and 4 Sr (2 at 3.17 and 2 at 3.32 Å)", "Sb": "6 Pt (2 at 2.58, 2 at 2.63 and 2 at 2.75 Å) and 4 Sr at 3.55 Å", "As": "6 Pt (2 at 2.44, 2 at 2.48 and 2 at 2.66 Å) and 4 Sr at 3.55 Å"}, "lowest_mixture_of_other_formulas": [{"formula": "Sr2Pt8As", "space_group": "Amm2", "share_of_atoms": 0.667, "formation_energy_eV_per_atom": -0.712, "structure_is_by_analogy": true}, {"formula": "SrPt4Sb6", "space_group": "C2/c", "share_of_atoms": 0.133, "formation_energy_eV_per_atom": -0.691, "structure_is_by_analogy": true}, {"formula": "SrPtAs", "space_group": "I4_1md", "share_of_atoms": 0.118, "formation_energy_eV_per_atom": -1.164, "structure_is_from": "Alexandria"}, {"formula": "SrPtSb", "space_group": "I4_1md", "share_of_atoms": 0.082, "formation_energy_eV_per_atom": -1.09, "structure_is_from": "Alexandria"}], "energy_above_that_mixture_meV_per_atom": 21}, "structure": {"origin_choice": 2, "cell": {"a": 5.641, "b": 8.598, "c": 8.77}, "sites": [["Sr", "4e", 0.25, 0.4998, 0.2247], ["Pt", "4e", 0.25, 0.5038, 0.6053], ["Pt", "4f", 0.0011, 0.25, 0.5031], ["Pt", "4f", 0.506, 0.25, 0.0168], ["Sb", "2a", 0.25, 0.25, 0.7732], ["As", "2b", 0.25, 0.75, 0.7531]], "relaxed_in": "r²SCAN", "before_relaxation": {"source": "a calculated one from the Alexandria database", "space_group": "Pmmn", "origin_choice": 2, "cell": {"a": 5.693, "b": 8.672, "c": 8.837}, "sites": [["Sr", "4e", 0.25, 0.5002, 0.224], ["Pt", "4e", 0.25, 0.5037, 0.6038], ["Pt", "4f", 0.0011, 0.25, 0.5033], ["Pt", "4f", 0.5056, 0.25, 0.0167], ["Sb", "2a", 0.25, 0.25, 0.7736], ["As", "2b", 0.25, 0.75, 0.7537]]}}, "notes_on_the_results": {"notes": ["The formation energy is relative to fcc Sr (ferromagnetic in r²SCAN, unlike the real metal; the moments lower that metal by about 8 meV per Sr atom), fcc Pt, rhombohedral Sb and black As (not its usual form).", "No lower state came from starting with parallel or opposed spins."]}, "run_times": {"relaxation_and_ground_state": ["The learned potential PET-MAD, first guess at the structure, which DFT may not use (20 atoms): 16 s on 4 vCPUs (AMD EPYC).", "Our DFT code, r²SCAN single point, 4 runs (20 atoms): from 31 s (72 k-points, light settings) to 43 s (96 k-points, light settings) on 4 vCPUs (Intel Xeon), summing to 2.5 min.", "Our DFT code, r²SCAN single point, 9 runs: from 8 s (20 atoms, 72 k-points, spin-polarised, light settings) to 61 s (40 atoms, 48 k-points, spin-polarised, light settings) on 16 vCPUs, summing to 4.8 min.", "Our DFT code, r²SCAN relaxation (20 atoms, 90 k-points, 5 steps): 28 s on 16 vCPUs (Intel Xeon).", "Our DFT code, r²SCAN single point with band energies (20 atoms, 120 k-points, bands at 120 k-points): 20 s on 16 vCPUs (AMD EPYC).", "Our DFT code, r²SCAN single point with density of states (20 atoms, 54 k-points, 432-point k-mesh for the density of states): 11 s on 16 vCPUs (AMD EPYC).", "Our DFT code, r²SCAN+SOC single point with density of states (20 atoms, 54 k-points, 432-point k-mesh for the density of states): 1.9 min on 16 vCPUs (Intel Xeon).", "Together these used 2.3 vCPU-hours."]}}